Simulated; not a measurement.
{"material": "AuAl₂ with In on 6 of 14 Al sites", "family": "alloyed compounds of solder joints and wire bonds", "design": {"compound": "AuAl2", "pad_additive": "none", "pad_percent": 30, "solder_additive": "In", "solder_percent": 40}, "formula": "Au7Al8In6", "started_from": "a measured structure of the plain compound (Wyckoff, Crystal Structures, volume 1, 1963; Crystallography Open Database 9008999)", "space_group_of_that_start": "Fm-3m", "method": "r²SCAN, at 0 K, with the cell and atoms relaxed and without spin–orbit coupling", "check_against_measurements": {"summary": "For plain compounds the change of volume passed its check against diffraction, where differences between two missed by 1.6 percentage points (root mean square, 106 crystals), or 2.1 for those of Fe and Co (19). So did an additive's effect on it in alloys without Fe or Co, missing by 0.8 in 10 series. The heat was compared with calorimetry on 52 crystals, and on 11 additions, whose effects it missed by 3.7 kJ for each mole of atoms, against a bar of 2.5, and the energy above rivals is unchecked.", "properties": {"change of volume": {"bar": "missed, with an error in an additive's effect of 1.01 percentage points in alloys with Fe or Co, the only ones that missed, against a bar of 1 and 1.7 for predicting no change", "least_change_taken_as_resolved": "2.2 percentage points"}, "heat of reaction": {"bar": "missed, with an error in a change of 11 kJ for each mole of atoms, against a bar of 8 and 27 for predicting no change", "least_change_taken_as_resolved": "11.1 kJ/mol of atoms"}}}, "warnings": "The compound is in the lowest of the ordered structures that were tried, which isn't always the one that is known, and it may form only when hot or under pressure. Most measured compounds of Cu, Ni, Fe and Co give out more heat than is calculated, so a positive heat needn't mean that one doesn't form. The rivals are the elements and a list of binary compounds, calculated in the same way, with no solid solutions or ternary compounds. Phonons aren't tested.", "volume_change_on_forming_from_the_solid_elements_percent": 4.57, "heat_of_formation_kJ_per_mole_of_atoms": -35.07, "energy_above_its_rivals_kJ_per_mole_of_atoms": 4.49, "rivals_lowest_mixture_by_shares_of_the_atoms": {"AuAl2": 0.571, "AuIn2": 0.429}, "largest_move_of_an_atom_on_relaxing_angstrom": 0.26, "largest_strain_of_the_cells_shape_percent": 0.4, "passes_the_test_of_stability": true, "test_of_stability": "On relaxing, no atom moves by over 0.6 Å and the cell's shape strains by at most 12%. The crystal also lies at most 5 kJ for each mole of atoms above its rivals, or, if the compound without additives already lies above its own rivals, at most 5 kJ more than that.", "volume_cubic_angstrom_per_atom": 20.302, "density_g_per_cm3": 8.894, "structure_before_relaxing": {"cell_angstrom": [[7.6665, 0.0, 0.0], [-1.2778, 7.5593, 0.0], [-1.2778, -1.5119, 7.4066]], "symbols": ["Au", "Al", "Al", "Au", "Al", "Al", "Au", "In", "Al", "Au", "Al", "In", "Au", "In", "In", "Au", "Al", "Al", "Au", "In", "In"], "fractional_positions": [[0.0, 0.0, 0.0], [0.32143, 0.03571, 0.89286], [0.96429, 0.10714, 0.67857], [0.14286, 0.57143, 0.28571], [0.46429, 0.60714, 0.17857], [0.10714, 0.67857, 0.96429], [0.28571, 0.14286, 0.57143], [0.60714, 0.17857, 0.46429], [0.25, 0.25, 0.25], [0.57143, 0.28571, 0.14286], [0.89286, 0.32143, 0.03571], [0.53571, 0.39286, 0.82143], [0.42857, 0.71429, 0.85714], [0.75, 0.75, 0.75], [0.39286, 0.82143, 0.53571], [0.71429, 0.85714, 0.42857], [0.03571, 0.89286, 0.32143], [0.67857, 0.96429, 0.10714], [0.85714, 0.42857, 0.71429], [0.17857, 0.46429, 0.60714], [0.82143, 0.53571, 0.39286]]}, "structure_after_relaxing": {"cell_angstrom": [[7.6479, -0.0055, -0.0136], [-1.2801, 7.5409, -0.019], [-1.2867, -1.5279, 7.4001]], "symbols": ["Au", "Al", "Al", "Au", "Al", "Al", "Au", "In", "Al", "Au", "Al", "In", "Au", "In", "In", "Au", "Al", "Al", "Au", "In", "In"], "fractional_positions": [[0.00722, 0.00855, 0.00855], [0.31108, 0.03833, 0.89335], [0.96416, 0.10304, 0.68445], [0.14757, 0.56372, 0.25918], [0.46687, 0.60695, 0.17721], [0.10875, 0.68778, 0.97002], [0.25963, 0.12959, 0.56356], [0.6043, 0.17933, 0.46893], [0.24908, 0.24867, 0.24627], [0.55976, 0.27416, 0.13551], [0.893, 0.31173, 0.03948], [0.52818, 0.39595, 0.82246], [0.42452, 0.73765, 0.88431], [0.7526, 0.75251, 0.75126], [0.39591, 0.81771, 0.53297], [0.72924, 0.86107, 0.41077], [0.03652, 0.8901, 0.30909], [0.68468, 0.97198, 0.108], [0.87147, 0.42158, 0.74083], [0.18037, 0.46981, 0.60501], [0.82508, 0.52982, 0.38877]]}, "additives_sites": "One ordered arrangement, the lowest that the learned potential PET-MAD found on relaxing candidates. It also gave the starting volume.", "unused_percentage": "Where the design's additive is \"none\", nothing is added, and the percentage beside it has no effect.", "run_times": ["search of arrangements with the learned potential PET-MAD (21 atoms): 78 s on 16 vCPUs (AMD EPYC).", "r²SCAN relaxation of the cell, 2 runs (21 atoms): 288 to 623 s each on 16 vCPUs (Intel Xeon).", "r²SCAN bands in the DFT code (21 atoms): 167 s on 16 vCPUs (Intel Xeon)."]}